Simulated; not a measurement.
{"formula": "TiTaPt2", "space_group": "P4/mmm", "property": "magnetic ground state among collinear orders", "method": {"name": "r²SCAN", "program": "dft", "known_error": "On metals with no moment on V to Ni or in an f shell in our tests, it told rightly whether a magnet has a net moment or is an antiferromagnet in 4 of 7, gave moments to 7 of 18 that have no magnetic order, and made weak magnets' moments several times too large. Its competing phases and elements may have used any of our builds. Put on one zero, their energies agreed within 0.13 meV per atom in nine of ten, but about one magnetic run in fifty ended in another state."}, "notes": ["The moments are spins alone, and a site's is that within a sphere whose radius is about 0.4 of its atom's shortest bond.", "The values with spin–orbit coupling rest on a further run, with no atom moved and the spins started along c. All the others leave it out.", "The polarisation is averaged over about 0.1 eV.", "r²SCAN can give a metal moments that are too large, or that the real one lacks, and can choose the wrong order."], "caution": "Some of these results are doubtful; see the notes after them.", "values": {"magnetic_order": "ferromagnetic", "kind_of_order_is_decided_in_this_method": false, "net_moment_μB_per_formula_unit": 0.7, "magnetisation_T": 0.13, "site_moments_μB": {"Ti": 0.62}, "spin_polarisation_at_fermi_level_percent": 12, "with_spin_orbit": {"sizes_of_spin_moments_μB": {"Ti": 0.61}, "net_spin_moment_μB_per_formula_unit": 0.71}, "without_it_on_the_same_k_points": {"sizes_of_spin_moments_μB": {"Ti": 0.62}, "net_spin_moment_μB_per_formula_unit": 0.72}, "list_of_orders": [{"order": "parallel spins", "energy_meV_per_magnetic_atom": 0}, {"order": "spins opposed in none of the Ti–Ti pairs at 2.81 Å, none at 3.97 Å and all at 7.99 Å", "energy_meV_per_magnetic_atom": 2.7}, {"order": "spins opposed in 1/4 of the Ti–Ti pairs at 2.81 Å, half at 3.97 Å and none at 7.99 Å", "energy_meV_per_magnetic_atom": 9.8}, {"order": "spins opposed in half of the Ti–Ti pairs at 2.81 Å, half at 3.97 Å and none at 7.99 Å (0.5 μB on Ti)", "energy_meV_per_magnetic_atom": 30}]}, "structure": {"cell": {"a": 2.807, "c": 8}, "sites": [["Ti", "1a", 0, 0, 0], ["Ta", "1b", 0, 0, 0.5], ["Pt", "2h", 0.5, 0.5, 0.2457]], "relaxed_in": "r²SCAN", "starting_structure": "a calculated one from the Alexandria database"}, "ground_state": {"method": "r²SCAN", "program": "dft", "energy_above_hull_meV_per_atom": 12}, "notes_on_the_results": {"notes": ["By their coarse meshes of k-points, the list's energies can be several meV off.", "The magnetic order is undecided, since the lowest states are too close to rank with confidence. One of them has opposed spins and no net moment, and the values are for another.", "This is the lowest state found from ten collinear starts. The list's distances and energies, per Ti, are from rougher runs with fewer k-points, on the structure relaxed from parallel spins. With the two compared states relaxed and with the full k-points, the best other state lies 0.3 meV per Ti higher. The list leaves out further states, from +41 up."]}}